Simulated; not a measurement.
{"formula": "LaRuAl3", "space_group": "P6_3/mmc", "property": "optical response and colour of a metal", "method": {"name": "r²SCAN", "program": "dft", "known_error": "In our tests on 21 metals, its reflectance near 633 nm missed the measured one by 4 percentage points in the median, but by 19 to 28 in copper, TiN and AuAl₂, and in an earlier test by 38 in VN."}, "notes": ["The spectrum is that of independent particles, without local fields or spin–orbit coupling. The free electrons' damping isn't calculated, but taken as 0.1 eV. The transitions between bands are smeared by 0.1 eV, and their lifetimes, which would smooth peaks and dips, are left out.", "A reflectance is a flat surface's at normal incidence, and the colour is that of its mirror reflection in daylight. They and ε are means over polarisations. The film is free-standing and has that mean ε, and the sunlight is AM1.5G. The sphere is far smaller than the wavelength, and a value for a range is a mean over photon energy.", "r²SCAN misplaces the f levels of La, so the transitions from or to them are unreliable.", "The lowest plasmon is taken as the first energy at which ε₁ rises through zero with an ε₂ under 2, or under 5 if that zero is sharp. The strongest peak of energy loss can lie far higher. Over 8 eV ε₁ often grazes zero, so the plasmon can be many eV wide, and another zero could have counted. Its energy hasn't been tested against measurement."], "structure": {"cell": {"a": 6.494, "c": 11.167}, "sites": [["La", "2a", 0, 0, 0], ["La", "2c", "1/3", "2/3", 0.25], ["Ru", "4f", "1/3", "2/3", 0.6236], ["Al", "6g", 0.5, 0, 0], ["Al", "6h", 0.8536, 0.7072, 0.25]], "relaxed_in": "r²SCAN", "starting_structure": "a calculated one from the Alexandria database"}, "values": {"unscreened_plasma_energy_of_free_electrons_eV": 1.88, "least_unscreened_plasma_energy_over_polarisations_eV": 1.54, "polarisation_of_plasmon_and_onset": "along c", "lowest_plasmon_eV": 14.52, "interband_onset_eV": null, "reflectance_percent": {"450 nm": 47, "550 nm": 49, "633 nm": 48, "650 nm": 48}, "permittivity_at_633_nm": {"ε1": 6.1, "ε2": 18}, "interband_ε2": {"0.5 eV": 31, "0.75 eV": 35, "1 eV": 26, "1.25 eV": 31, "1.5 eV": 23, "2 eV": 18, "3 eV": 14, "5 eV": 8.3}, "colour_CIELAB": {"L*": 75, "a*": -1, "b*": 2, "C*": 3}, "sunlight_absorbed_by_an_opaque_piece_percent": 49, "daylight_through_a_10_nm_film_percent": 25, "width_of_hyperbolic_range_eV": 0.0, "absorption_of_a_small_sphere_in_water_um2_per_um3": {"400 to 700 nm": 14, "700 to 1350 nm": 4.9}, "mean_interband_ε2_from_800_to_2500_nm": 29}, "ground_state": {"method": "r²SCAN", "program": "dft", "energy_above_hull_meV_per_atom": 76, "magnetic_order": "none"}, "notes_on_the_results": {"notes": ["The free electrons' plasma energy is 1.88 eV (1.5 across c and 2.4 along c). The plasmon is given for light polarised along c, where the crystal conducts best. That polarisation's ε₁ first rises through zero at 0.45 eV, but with an ε₂ of 27 that is too damped to count as a plasmon. The lowest zero that is sharp, or has little loss, is the plasmon at 14.52 eV.", "Up to 8 eV, the mean ε₂ of the transitions between bands has a local peak of 35 at 0.7 eV. For light polarised along c, the ε₂ of the transitions between bands is already over 1 at 0.3 eV, the lowest energy that is looked at, so no onset is given. A clear window, in which it stays under 1 just above the plasmon, is looked for only where the plasmon lies under 5 eV.", "The absorption of a small sphere of it in water has no strong, clear peak between 0.5 and 5 eV, but rises to 60 μm² per μm³ by 5 eV. The sphere's plasmon needs ε₁ near −3.5 and a small ε₂.", "From 3.24 eV to 3.90 eV, ε₁ is negative for one polarisation and positive for another, and that is the widest of several such stretches. But to count as hyperbolic it has to be larger in size than ε₂ in both, and no such range is 0.05 eV wide. Within that stretch it comes nearest at 3.66 eV, where ε is −2.9 + 11i across c and 3.7 + 14i along c."]}, "run_times": {"this_property": ["r²SCAN single point with independent-particle optics (20 atoms, 196 k-points, 258 bands, k·p interpolation between the k-points): 2.0 min on 4 vCPUs (AMD EPYC)."]}}